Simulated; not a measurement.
{"formula": "SiP2O7", "space_group": "P6_3/m", "property": "phonon spectrum", "method": {"name": "harmonic phonons by finite displacements in r²SCAN", "program": "Our DFT code for the forces and phonopy 4.13 for the interpolation, with our own scripts for the force constants and sums", "known_error": "In our tests of r²SCAN, 11 of 136 crystals with a measured structure had an imaginary mode, and in 7 crystals whose lowest mode was at 20i to 73i cm⁻¹, VASP's lay within 9 cm⁻¹ of it."}, "notes": ["The force constants are from frozen waves at 8 distinct wavevectors, on a superlattice that is at least 16 Å across.", "The LO–TO splitting is from Born charges and ε∞ found by perturbation theory in our DFT code with r²SCAN.", "The optical frequencies at Γ are without the shift of the longitudinal modes.", "The zone's boundary is listed only where a wave doubles the cell.", "The dispersion's lines are in the reciprocal axes of the conventional cell, and run from Γ up to the wave that doubles the primitive cell. A point with * is interpolated, which is least sure for the lowest branches, and can make a real mode imaginary. At ζ = 0 the longitudinal modes have their shift for that direction.", "A negative frequency is an imaginary one.", "The remaining notes are on the crystal's structure and ground state.", "A real form can lie above another if it is made at high pressure or temperature. DFT can also misrank two forms, as r²SCAN puts rutile above anatase, and hcp Co above bcc.", "The gap in r²SCAN is typically 20 to 30% too narrow, by our tests."], "caution": "Some of these results are doubtful; see the notes after them.", "values": {"has_imaginary_modes": true, "most_imaginary_frequency_cm-1": -36, "most_imaginary_at": "K", "highest_frequency_cm-1": 1297, "optical_frequencies_at_gamma_cm-1": [96, 96, 111, 111, 172, 172, 217, 217, 228, 228, 268, 290, 330, 356, 356, 362, 366, 381, 398, 398, 448, 448, 472, 481, 481, 485, 485, 486, 486, 493, 580, 587, 603, 603, 610, 610, 672, 672, 677, 677, 678, 725, 730, 1026, 1100, 1100, 1102, 1102, 1143, 1143, 1145, 1145, 1147, 1172, 1180, 1208, 1290], "highest_longitudinal_frequency_at_gamma_cm-1": 1292, "frequencies_at_zone_boundary_cm-1": {"M": [47, 143, 152, 164, 183, 189, 197, 212, 222, 233, 289, 305, 312, 318, 330, 330, 340, 349, 354, 367, 388, 394, 397, 403, 416, 430, 431, 435, 460, 466, 485, 498, 503, 514, 591, 602, 605, 610, 632, 645, 694, 699, 709, 709, 709, 760, 993, 1019, 1102, 1105, 1124, 1138, 1151, 1161, 1162, 1174, 1189, 1217, 1286, 1296], "A": [55, 55, 55, 55, 147, 147, 147, 147, 153, 153, 224, 224, 224, 224, 326, 326, 366, 366, 373, 373, 373, 373, 432, 432, 468, 468, 468, 468, 486, 486, 486, 486, 561, 561, 606, 606, 606, 606, 674, 674, 674, 674, 681, 681, 728, 728, 1101, 1101, 1101, 1101, 1144, 1144, 1144, 1144, 1148, 1148, 1176, 1176, 1291, 1291], "L": [114, 114, 150, 150, 176, 176, 198, 198, 250, 250, 298, 298, 312, 312, 321, 321, 348, 348, 361, 361, 381, 381, 408, 408, 418, 418, 441, 441, 466, 466, 484, 484, 511, 511, 597, 597, 607, 607, 637, 637, 696, 696, 706, 706, 738, 738, 1006, 1006, 1104, 1104, 1132, 1132, 1155, 1155, 1166, 1166, 1205, 1205, 1291, 1291]}, "dispersion_cm-1": {"(ζ, 0, 0)": {"ζ = 0": [0, 0, 0, 96, 96, 111, 111, 172, 172, 217, 218, 228, 228, 268, 290, 330, 356, 356, 362, 366, 381, 398, 413, 448, 448, 472, 481, 481, 485, 485, 486, 493, 580, 586, 587, 603, 603, 609, 609, 672, 672, 677, 678, 712, 725, 730, 1026, 1100, 1100, 1102, 1102, 1143, 1143, 1145, 1147, 1172, 1180, 1208, 1290, 1291], "ζ = 1/4*": [91, 97, 102, 137, 150, 150, 177, 204, 212, 216, 227, 237, 250, 264, 317, 337, 350, 361, 373, 375, 396, 397, 415, 416, 427, 453, 456, 464, 483, 488, 493, 495, 515, 525, 588, 589, 602, 625, 642, 654, 679, 689, 692, 705, 715, 751, 1006, 1051, 1101, 1104, 1136, 1143, 1143, 1147, 1152, 1166, 1198, 1206, 1288, 1294], "ζ = 1/2": [47, 143, 152, 164, 183, 189, 197, 212, 222, 233, 289, 305, 312, 318, 330, 330, 340, 349, 354, 367, 388, 394, 397, 403, 416, 430, 431, 435, 460, 466, 485, 498, 503, 514, 591, 602, 605, 610, 632, 645, 694, 699, 709, 709, 709, 760, 993, 1019, 1102, 1105, 1124, 1138, 1151, 1161, 1162, 1174, 1189, 1217, 1286, 1296]}, "(ζ, ζ, 0)": {"ζ = 0": [0, 0, 0, 96, 96, 111, 111, 172, 172, 217, 218, 228, 228, 268, 290, 330, 356, 356, 362, 366, 381, 398, 413, 448, 448, 472, 481, 481, 485, 485, 486, 493, 580, 586, 587, 603, 603, 609, 609, 672, 672, 677, 678, 712, 725, 730, 1026, 1100, 1100, 1102, 1102, 1143, 1143, 1145, 1147, 1172, 1180, 1208, 1290, 1291], "ζ = 1/3": [-36, 168, 168, 205, 205, 211, 255, 278, 278, 280, 282, 282, 291, 292, 292, 299, 299, 314, 324, 368, 369, 369, 410, 410, 429, 447, 470, 473, 473, 479, 479, 487, 508, 508, 519, 519, 626, 639, 670, 670, 686, 686, 688, 701, 740, 740, 1000, 1000, 1128, 1128, 1135, 1135, 1144, 1144, 1159, 1166, 1202, 1202, 1286, 1297], "ζ = 1/2": [47, 143, 152, 164, 183, 189, 197, 212, 222, 233, 289, 305, 312, 318, 330, 330, 340, 349, 354, 367, 388, 394, 397, 403, 416, 430, 431, 435, 460, 466, 485, 498, 503, 514, 591, 602, 605, 610, 632, 645, 694, 699, 709, 709, 709, 760, 993, 1019, 1102, 1105, 1124, 1138, 1151, 1161, 1162, 1174, 1189, 1217, 1286, 1296]}, "(0, 0, ζ)": {"ζ = 0": [0, 0, 0, 96, 96, 111, 111, 172, 172, 217, 217, 228, 228, 268, 290, 330, 356, 356, 365, 366, 381, 398, 398, 448, 448, 481, 481, 485, 485, 486, 486, 493, 523, 580, 603, 603, 609, 609, 672, 672, 677, 677, 678, 683, 725, 730, 1100, 1100, 1102, 1102, 1143, 1143, 1145, 1145, 1147, 1151, 1172, 1180, 1290, 1292], "ζ = 1/4*": [28, 28, 78, 79, 79, 127, 127, 164, 164, 220, 220, 221, 227, 227, 314, 329, 360, 360, 365, 365, 389, 389, 397, 456, 456, 470, 478, 478, 486, 486, 486, 486, 540, 575, 604, 604, 608, 608, 672, 672, 676, 676, 679, 683, 726, 729, 1100, 1100, 1102, 1102, 1143, 1143, 1144, 1144, 1147, 1150, 1174, 1179, 1291, 1292], "ζ = 1/2": [55, 55, 55, 55, 147, 147, 147, 147, 153, 153, 224, 224, 224, 224, 326, 326, 366, 366, 373, 373, 373, 373, 432, 432, 468, 468, 468, 468, 486, 486, 486, 486, 561, 561, 606, 606, 606, 606, 674, 674, 674, 674, 681, 681, 728, 728, 1101, 1101, 1101, 1101, 1144, 1144, 1144, 1144, 1148, 1148, 1176, 1176, 1291, 1291]}}, "density_of_states": {"bin_width_cm-1": 100, "percent_of_modes": [2, 9, 11, 14, 16, 7, 11, 6, 0, 1, 3, 15, 5], "percent_imaginary": "<0.1"}, "mean_frequency_cm-1": null, "zero_point_energy_meV_per_atom": null, "vibrational_entropy_J_per_K_mol_atoms": null, "isochoric_heat_capacity_J_per_K_mol_atoms": null}, "measured": ["Measured on SiP2O7 (cubic, Pa-3): highest zone-centre phonon 1234 cm⁻¹ (polycrystal, Ag mode, Raman spectroscopy)."], "structure": {"cell": {"a": 4.718, "c": 12.032}, "sites": [["Si", "2b", 0, 0, 0], ["P", "4f", "1/3", "2/3", 0.12], ["O", "2c", "1/3", "2/3", 0.25], ["O", "12i", 0.0637, 0.3298, 0.086]], "relaxed_in": "r²SCAN", "starting_structure": "a measured one from the Crystallography Open Database"}, "ground_state": {"method": "r²SCAN", "program": "our DFT code", "energy_above_hull_meV_per_atom": 6, "magnetic_order": "none"}, "notes_on_the_results": {"notes": ["There are imaginary modes at 1 of the 8 wavevectors that were calculated. The lowest calculated mode is 36i cm⁻¹ at K. It has 83% of its kinetic energy on O and 11% on Si. O moves furthest. So the crystal would distort at 0 K, unless zero-point motion prevents it. Heat can make such a structure stable, which harmonic phonons can't show.", "The sums over the modes don't count as values, since they need every mode to be real. With every imaginary mode taken as a real one of the same size, the sums over the zone give a mean frequency of 587 cm⁻¹, a zero-point energy of 109.2 meV per atom, and at 298 K an entropy of 11.7 and a heat capacity of 14.3 J/(K·mol of atoms). The lowest gap in the spectrum runs from 760 to 993 cm⁻¹.", "The remaining notes are on the crystal's structure and ground state.", "The crystal's relaxation began in space group P6_3 with 20 atoms in the primitive cell, and ended within 0.03 Å of the higher symmetry of space group P6_3/m.", "The crystal lies 6 meV per atom above another structure of this formula, a measured one (COD 8103663) in space group P2_1/c."]}, "run_times": {"this_property": ["Our DFT code, r²SCAN single point (20 atoms, 72 k-points): 10 s on 4 vCPUs (AMD EPYC).", "Our DFT code, r²SCAN single point, 17 runs: from 8 s (20 atoms, 72 k-points) to 16 s (40 atoms, 36 k-points) on 16 vCPUs (AMD EPYC), summing to 3.2 min.", "Our DFT code, r²SCAN single point, 81 runs: from 11 s (40 atoms, 36 k-points) to 53 s (120 atoms, 12 k-points) on 16 vCPUs (AMD EPYC), summing to 36 min.", "Our DFT code, r²SCAN DFPT permittivity and Born charges with their ground state (20 atoms, 50 k-points, further k-points of its own for the field's response): 9 s on 16 vCPUs (AMD EPYC).", "phonopy, phonon spectrum and thermal properties from given force constants (20 atoms): 8 s on 4 vCPUs (AMD EPYC).", "phonopy, phonon density of states from given force constants (20 atoms): 4 s on 4 vCPUs (AMD EPYC).", "phonopy, phonon dispersion from given force constants (20 atoms): 3 s on 4 vCPUs (AMD EPYC).", "Together these used 11 vCPU-hours."]}}